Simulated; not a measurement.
{"formula": "CrFe2CoP2", "space_group": "Pmc2_1", "property": "magnetic ground state among collinear orders", "method": {"name": "r²SCAN", "program": "dft", "known_error": "On metals of V to Ni other than oxides and halides in our tests, it told rightly whether a magnet has a net moment or is an antiferromagnet in 82 of 96, made strong magnets' net moments 14% too large on average, and gave moments to 13 of 22 that have no magnetic order. Its competing phases and elements may have used any of our builds. Put on one zero, their energies agreed within 0.13 meV per atom in nine of ten, but about one magnetic run in fifty ended in another state."}, "notes": ["The moments are spins alone, and a site's is that within a sphere whose radius is about 0.4 of its atom's shortest bond.", "A label such as Fe1 counts that element's sites, in the structure's order.", "r²SCAN puts the magnetic metals Cr, Fe and Co too low in energy beside many of their compounds, so one that has been made can seem unstable, most of all where that element is among its competing phases.", "Plain r²SCAN's moments in the antiferromagnetic metals that we tested were about right where the measured ones are large, but 1 to 2 μB too high where those are about 2 μB or less. Plain r²SCAN also gives moments, small or large, to many metals that have no magnetic order."], "caution": "Some of these results are doubtful; see the notes after them.", "values": {"magnetic_order": "antiferromagnetic", "kind_of_order_is_decided_in_this_method": true, "net_moment_μB_per_formula_unit": 0.0, "site_moments_μB": {"Cr": [2.61, -2.61], "Fe1": [1.11, -1.11], "Fe2": [2.75, -2.75], "Co": [0.34, -0.34]}, "list_of_orders": [{"order": "parallel spins", "energy_meV_per_magnetic_atom": 0}, {"order": "the ground state's order (spins opposed in half of the Cr–Fe1 pairs at 2.67 Å, none of the Fe1–Fe2 pairs at 2.68 Å and all of the Fe1–Fe1 pairs at 3.84 Å)", "energy_meV_per_magnetic_atom": 2.6}, {"order": "spins opposed in half of the Cr–Fe1 pairs at 2.67 Å, none of the Fe1–Fe2 pairs at 2.68 Å and none of the Fe1–Fe1 pairs at 3.84 Å", "energy_meV_per_magnetic_atom": 8.5}]}, "structure": {"cell": {"a": 3.575, "b": 6.584, "c": 5.786}, "sites": [["Cr", "2a", 0, 0.0731, 0], ["Fe", "2b", 0.5, 0.1923, 0.3306], ["Fe", "2b", 0.5, 0.4162, 0.9496], ["Co", "2a", 0, 0.3141, 0.6237], ["P", "2a", 0, 0.3767, 0.2475], ["P", "2b", 0.5, 0.1274, 0.7072]], "relaxed_in": "r²SCAN", "starting_structure": "a calculated one, made by putting other elements into a structure from the Materials Project or the Crystallography Open Database and relaxing it with the learned potential PET-OMat"}, "ground_state": {"method": "r²SCAN", "program": "dft", "energy_above_hull_meV_per_atom": 40}, "notes_on_the_results": {"notes": ["By their coarse meshes of k-points, the list's energies can be several meV off.", "Spins are parallel out to 2.67 Å, and opposed in half of the Cr–Fe1 pairs at 2.69 Å and in half at 2.73 Å.", "This is the lowest state found from 46 collinear starts. The list's distances and energies, per Cr or Fe atom, are from rougher runs with fewer k-points, on the structure relaxed from parallel spins. With the two compared states relaxed and with the full k-points, this state lies 9.8 meV per Cr or Fe atom below parallel spins. The list leaves out further states, from +24 up.", "By our own fit to the orders' energies, the couplings compete. So a non-collinear order, which this search leaves out, may be lower.", "In its magnetic order, a distortion strains the crystal by up to 0.4% and shifts atoms by up to 0.03 Å, which is averaged out in the structure that is given."]}}